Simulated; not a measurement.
{"formula": "MgIr3", "space_group": "Cmmm", "property": "Bader charges", "method": {"name": "r²SCAN, with Bader's analysis of the density", "program": "our DFT code", "known_error": "In our tests on over 100 crystals, our DFT code's and VASP's mean charges of an element differed by 0.01 e in the median, and by about 0.3 e at most, in perchlorates, where our DFT code's match a calculation with all the electrons."}, "notes": ["Sites are numbered by element in the order of the structure's list, and are given only where an element's atoms differ by 0.05 e or more.", "A Bader charge is not an oxidation state: in a salt it's usually smaller, and in an alloy it also counts how the atoms share the space.", "Our own script averages the atoms' charges, and gives any maximum of the density on a bond between two like atoms of a non-metal or metalloid to those atoms.", "Electrons between the atoms, as in an electride, count as an atom's unless the density has a maximum there.", "The values leave out spin–orbit coupling."], "caution": "The crystal's structure or ground state is in some doubt; see the notes after the results.", "values": {"mean_charges_e": {"Mg": 1.63, "Ir": -0.54}, "charges_of_unlike_sites_e": {"Ir1": -0.32, "Ir2": -0.66}, "mean_basin_volumes_Å3": {"Mg": 4.8, "Ir": 17.6}}, "structure": {"cell": {"a": 5.465, "b": 7.718, "c": 2.734}, "sites": [["Mg", "2a", 0, 0, 0], ["Ir", "2b", 0.5, 0, 0], ["Ir", "4f", 0.25, 0.25, 0.5]], "relaxed_in": "r²SCAN", "starting_structure": "a calculated one from the Alexandria database"}, "ground_state": {"method": "r²SCAN", "program": "our DFT code", "energy_above_hull_meV_per_atom": 64, "magnetic_order": "none"}, "notes_on_the_results": {"notes": ["The remaining notes are on the crystal's structure and ground state.", "The crystal lies 64 meV per atom above another structure of this formula, one built by analogy with a form of MgRh₃, in space group Imm2."]}, "run_times": {"this_property": ["Our DFT code, r²SCAN single point with Bader charges (4 atoms, 3,456 k-points): 14 s on 4 vCPUs (AMD EPYC)."]}}